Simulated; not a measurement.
{"formula": "Ni2TiSn", "space_group": "Fm-3m", "property": "relaxed structure and ground state", "method": {"name": "optB88-vdW", "program": "VASP 6.6.1", "in_general": "The crystal is relaxed with density functional theory in VASP, a plane-wave PAW code, using optB88-vdW, a nonlocal van der Waals functional, with spin. DFT starts from a learned potential's guess (PET-MAD or PET-OMat) where that lies near the starting structure, and from the starting structure too where the guess goes far. A few collinear magnetic orders are tried wherever a moment survives, and the relaxation keeps the starting symmetry unless such an order lowers it. All this is at 0 K, for perfectly ordered crystals, without zero-point energy, spin–orbit coupling or a Hubbard U. VASP gives the energies, forces and stresses, and our own optimiser moves the atoms and the cell, with the stress corrected for the finite cutoff."}, "values": {"volume_Å3_per_atom": 14.27, "density_g_per_cm3": 8.26, "formation_energy_eV_per_atom": -0.428, "band_gap_eV": 0.0, "magnetic_order": "none"}, "structure": {"cell": {"a": 6.112}, "sites": [["Ni", "8c", 0.25, 0.25, 0.25], ["Ti", "4a", 0, 0, 0], ["Sn", "4b", 0.5, 0.5, 0.5]], "relaxed_in": "optB88-vdW", "starting_structure": "a measured one from the Crystallography Open Database", "before_relaxation": {"space_group": "Fm-3m", "cell": {"a": 6.089}, "sites": [["Ni", "8c", 0.25, 0.25, 0.25], ["Ti", "4a", 0, 0, 0], ["Sn", "4b", 0.5, 0.5, 0.5]]}}, "measured": ["Measured at an unlisted temperature: a = 6.089 Å (Jeitschko, Metallurgical Transactions 1, 3159, 1970; COD 1538588). The relaxed volume is 1.1% larger."], "notes_on_the_results": {"notes": ["Relaxed Ni₂TiSn: space group Fm-3m, 4 atoms in the primitive cell, 14.27 Å³ per atom, 8.26 g/cm³", "Neighbours: Ni has 4 Sn at 2.65 Å, 4 Ti at 2.65 Å and 6 Ni at 3.06 Å. Ti has 8 Ni at 2.65 Å and 6 Sn at 3.06 Å. Sn has 8 Ni at 2.65 Å and 6 Ti at 3.06 Å.", "Formation energy: −0.428 eV per atom, from ferromagnetic fcc Ni (space group Fm-3m), hcp Ti (space group P6_3/mmc) and grey Sn (space group Fd-3m).", "Magnetism: no moments. No lower state came from starting with parallel or opposed spins.", "Band gap (optB88-vdW): none, so it is a metal. The density of states at the Fermi level, averaged over about 0.1 eV, is 0.64 per eV per atom."]}, "run_times": {"this_calculation": ["VASP, optB88-vdW single point, 8 runs (light settings): from 22 s (4 atoms, 432 k-points) to 1.7 min (8 atoms, 256 k-points, spin-polarised) on 16 vCPUs, summing to 5.8 min.", "The learned potential PET-OMat, finite-difference Hessian to precondition DFT's relaxation, 2 runs (4 atoms): 6 to 10 s each on 4 vCPUs (Intel Xeon).", "VASP, optB88-vdW relaxation, 2 runs (4 atoms): 78 s (7×7×7 k-mesh, 3 steps) and 3.4 min (12×12×12 k-mesh, 4 steps) on 16 vCPUs (AMD EPYC).", "VASP, optB88-vdW single point with band energies (4 atoms, 9×9×9 k-mesh, bands at 72 k-points): 56 s on 16 vCPUs (Intel Xeon).", "Together these used 3.1 vCPU-hours."]}}